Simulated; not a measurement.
{"formula": "CaCuAlSi2", "space_group": "I-4m2", "property": "Bader charges", "method": {"name": "r²SCAN, with Bader's analysis of the density", "program": "our DFT code", "known_error": "In our tests on over 100 crystals, our DFT code's and VASP's mean charges of an element differed by 0.01 e in the median, and by about 0.3 e at most, in perchlorates, where our DFT code's match a calculation with all the electrons."}, "notes": ["A Bader charge is not an oxidation state: in a salt it's usually smaller, and in an alloy it also counts how the atoms share the space.", "Our own script averages the atoms' charges, and gives any maximum of the density on a bond between two like atoms of a non-metal or metalloid to those atoms.", "Electrons between the atoms, as in an electride, count as an atom's unless the density has a maximum there."], "structure": {"cell": {"a": 4.114, "c": 10.223}, "sites": [["Ca", "2a", 0, 0, 0], ["Cu", "2c", 0, 0.5, 0.25], ["Al", "2d", 0, 0.5, 0.75], ["Si", "4e", 0, 0, 0.3846]], "relaxed_in": "r²SCAN", "starting_structure": "a calculated one from the Alexandria database"}, "values": {"mean_charges_e": {"Ca": 1.37, "Cu": -0.29, "Al": 1.83, "Si": -1.46}, "mean_basin_volumes_Å3": {"Ca": 13.4, "Cu": 15.8, "Al": 7.5, "Si": 24.9}}, "ground_state": {"method": "r²SCAN", "program": "our DFT code", "energy_above_hull_meV_per_atom": 33, "magnetic_order": "none"}, "run_times": {"this_property": ["Our DFT code, r²SCAN single point with Bader charges (5 atoms, 972 k-points): 11 s on 4 vCPUs (AMD EPYC)."]}}